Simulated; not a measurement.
{"defect": "Ge in place of Si", "place": "1.6 Å into the amorphous SiO₂ from interface 2, the C face, (000-1), of 4H-SiC under SiO₂", "stack": "SiO₂ on the polar faces of 4H-SiC", "series": ["Ge on the Si site of amorphous SiO₂ in a stack of SiO₂ on the polar faces of 4H-SiC, by its depth at interface 2, the C face, (000-1), of 4H-SiC under SiO₂"], "model": "The clean cell has 282 atoms and is 11.1 × 11.1 Å in the plane. It repeats 15 Å of 4H-SiC and 11 Å of amorphous SiO₂, with no vacuum. In the plane the 4H-SiC has r²SCAN's lattice constant (a = 3.078 Å). The film is one small, fully bonded network of about 2.2 g/cm³, which stands in for the glass. Interface 1 has 11 Si–O bonds to the film, with one C adatom on three Si. Interface 2 has eight C–Si and three C–O bonds to the film. The cell is one of 48 networks that were annealed by switching bonds under a model of springs, with eight H atoms on chosen sorts of site. The learned potential PET-MAD relaxed the lowest, and r²SCAN chose among eight for a low energy, a clean gap, a small field in the channel and a usual density. The cell was aged until 47 anneals and pushes with PET-MAD proposed nothing that r²SCAN put 0.01 eV lower. r²SCAN then relaxed its atoms and its period. A real interface has many local structures, and this is only one.", "method": "Plane-wave PAW DFT in our DFT code, with waves that fade out about a cutoff of 510 eV and end at 561, the one k-point (¼, ¼, ¼) and 0.01 eV of Gaussian smearing. The meta-GGA r²SCAN and the screened hybrid HSE06 each relaxed all the atoms, at a fixed lattice. The learned potential PET-MAD, which knows no charge, relaxed 48 starts near this site and proposed 12 forms. Rough neutral single points, and then the relaxed states' orbitals, suggested which charges could be stable with the Fermi level between about -1.6 and 4.7 eV on HSE06's scale below. No charge past ±4 was tried, nor past ±2 in a cell that differs from the clean one only by an O atom or an added H. r²SCAN relaxed the likeliest forms, and some that were built by rule, with the charge +4, +3, +2, +1, 0, −1 or −2. In each charge that it held, it also relaxed any new form among the lowest two that another learned potential found from those forms and 32 or more distortions. That search had two rounds, whose starts and forms are counted together, repeats included. The second had more and other distortions, and handed up to twice as many forms to r²SCAN. HSE06 relaxed the lowest of them and further starts, with the charge +2, +1, 0, −1 or −2. Each charge's lowest state was then solved again, in every functional, with a free spin and a search for lower electronic states. A charge counts only if it stays at the defect. Its periodic images are removed by this study's own solution of Komsa and Pasquarello's model, with a Gaussian charge and a fitted dipole between layers of calculated permittivity, lined up at the far atoms. As a check, HSE06 relaxed each state again in a cell of twice the area, without that search. A layer's band edges are calculated apart, in the same functional on a k-mesh, and lined up by the potential at its inner atoms. They are the bulk material's, and lack a thin layer's confinement, though a monolayer's are those of the lone sheet. A crystal's have r²SCAN's shift from spin–orbit coupling, which nothing else has, and a glass's lie in the tails of its bands. No energy has vibrations or temperature.", "known_errors": "Against 10 measured levels of dangling bonds at Si and SiC under SiO₂, HSE06 was 0.58 eV off on average (28% of the gap). That failed our check, as it did no better between like cases than predicting no change. On Si its +1/0 levels were on average 0.31 eV too low (28%), and its 0/−1 levels 0.13 eV too high (12%). On SiC those of a C adatom over a second-layer C, which may not be the measured centre, were 2.01 eV too high (62%). On the hollow site, which was tried afterwards, its +1/0 level was 0.43 eV too low (13%), and its 0/−1 level 0.92 eV too high (28%). Against 46 measured levels of main-group defects in bulk crystals, placed in the middle of such stacks' channels, HSE06 gave a value for 43, and was 0.13 eV off on average (7% of the gap). That missed our marks, but beat predicting no change between like cases. Against 24 measured levels of transition metals placed likewise, HSE06 was 0.18 eV off on average (13% of the gap). That passed our check. Against 9 measured levels in insulators, which are less surely assigned, HSE06 gave a value for 7, and was 0.54 eV off on average (8% of the insulator's calculated gap), mostly too low. That missed our marks, but beat predicting no change between like cases. Against 36 measured valence offsets at insulators, HSE06 was 0.73 eV off on average (36% of their size), mostly too low. That missed our marks, but beat predicting no change between like cases. HSE06's isotropic hyperfine couplings were a median of 22% from 9 measured ones. That missed our marks, but beat predicting no change between like cases. This stack's HSE06 barrier for holes from 4H-SiC into amorphous SiO₂, at its (0001) face, is 0.64 eV (23%) under the median of 4 laboratories' measurements, which span 1.1 eV. This stack's HSE06 barrier for electrons from the valence edge of 4H-SiC into amorphous SiO₂, at its (0001) face, is 0.72 eV (12%) under one laboratory's measurement. A 4×4 k-mesh moved r²SCAN's formation energies of seven defects by up to 0.03 eV (about 1%) in a stack on Si that is 12 Å wide, and a Si vacancy's by 0.18 eV (about 5%) in one of 11 Å. The search for forms had one round unless the method says two, and it can miss a lower one, above all in a glass. After one round, a harder search put some charge over 0.1 eV lower in r²SCAN in 18 of 70 random defects, by 0.55 eV on average (19% of those formation energies) and up to 1.3. After two, a third round did so in 8 of 50 others, by 0.47 eV on average (23% of those formation energies) and up to 1.0. A state with fewer than two unpaired electrons had our DFT code's light search for lower electronic states, and its standard one lowered none of 180 such states. In 139 defects, VASP's r²SCAN levels on the same structures differed by 0.02 eV on average (0.8% of the first layer's HSE06 gap).", "notes": ["In HSE06's charge −1 and −2 the defect's rebonding has left C32 short of a bond, about 5 Å away and 3.3 Å into the 4H-SiC from interface 2, the C face, (000-1), of 4H-SiC under SiO₂. A carrier on such an atom counts as staying at the defect, but the place given and the model of the images don't follow it there. ", "In HSE06's charge −1 and −2 one of the interface's own C–O bonds has broken (C3–O256), which takes up to two electrons. A level that breaks it may be the stack's own, and not the defect's.", "A cell of twice the area moves HSE06's energy of charge −2 by +0.23 eV, so the values aren't converged to better than that.", "The defect may have further levels in its own layer's wider gap, since a charge whose orbital lies in the bands of 4H-SiC can't be kept on it here.", "At a level outside the gap of 4H-SiC, one of the two charges would in time give its carrier to those bands. It stays at the defect here, since this thin cell's gap is wider or its own atoms hold it."], "conventions": "Edges, levels and orbitals count from each functional's own valence edge of 4H-SiC, where that layer comes nearest to the defect. A formation energy has the Fermi level there, and exchanges atoms with Ge and Si. A solid element has its r²SCAN structure, a dense k-mesh, and no spin unless it's Cr, Mn, Fe, Co or Ni. Atoms keep their numbers in the clean stack. The near atoms' places count from the defect's centre, with z across the layers. Each is at its periodic image nearest that, so a bond may cross the cell's edge. An IAO charge is an atom's charge in our DFT code's intrinsic atomic orbitals. A distortion includes any shift of whole layers against each other, which so small a cell can exaggerate.", "the_site_in_the_clean_stack_in_HSE06": {"atoms": [{"atom": "Si214", "bonds_angstrom": ["O 1.609", "O 1.624", "O 1.641", "O 1.647"], "bond_angles_degrees": [105.2, 105.7, 107.1, 110.3, 113.4, 115.0], "iao_charge": 1.79}]}, "band_edges_eV": {"HSE06": {"4H-SiC": {"valence": 0.0, "conduction": 3.13}, "amorphous SiO₂": {"valence": -2.29, "conduction": 5.18}}, "HISS": {"4H-SiC": {"valence": 0.0, "conduction": 3.67}, "amorphous SiO₂": {"valence": -2.61, "conduction": 5.93}}, "TASK": {"4H-SiC": {"valence": 0.0, "conduction": 2.96}, "amorphous SiO₂": {"valence": -2.05, "conduction": 6.44}}, "r²SCAN": {"4H-SiC": {"valence": 0.0, "conduction": 2.6}, "amorphous SiO₂": {"valence": -1.86, "conduction": 4.5}}, "G₀W₀ from HSE06, in the bulk crystal, on HSE06's scale, with no like correction to the defect's levels": {"known_error": "G₀W₀'s edges aren't shown to be better than the hybrids'. It has no vertex terms or vibrations, its gap of Si is 1.41 eV, or 26% over the 1.12 measured at room temperature, and a start from r²SCAN made seven crystals' gaps 6 to 15% narrower.", "4H-SiC": {"valence": -0.68, "conduction": 3.01}}}, "lowest held charges as the Fermi level rises through the gap of 4H-SiC": {"HSE06": ["0", "−2"], "HISS": ["0", "−2"], "TASK": ["0", "−2"], "r²SCAN": ["0", "−2"]}, "charge_transition_levels": [{"charges": "+1/0", "eV": {"HSE06": -0.72, "HISS": -0.63, "TASK": -1.17, "r²SCAN": -0.91}, "against 4H-SiC": {"under the valence edge": ["HSE06", "HISS", "TASK", "r²SCAN"]}, "in_HSE06": {"both_charges_can_be_the_lowest": true, "mass_weighted_distortion_angstrom_root_u": 6.9, "note": "The two charges differ in their bonds, so the distortion and any relaxation energy include that rebonding, which may have a barrier.", "from the edges of 4H-SiC, eV": {"over_valence": -0.72, "under_conduction": 3.85}, "from the edges of amorphous SiO₂, eV": {"over_valence": 1.57, "under_conduction": 5.9}, "at the fixed atoms of charge +1": {"vertical_level_eV": 0.76, "relaxation_energy_eV": 1.47}, "eV in a cell of twice the area": -0.69}}, {"charges": "0/−1", "eV": {"HSE06": 3.35, "HISS": 3.64, "TASK": 2.67, "r²SCAN": 2.65}, "against 4H-SiC": {"over the conduction edge": ["HSE06", "r²SCAN"], "in the gap": ["HISS", "TASK"]}, "in_HSE06": {"both_charges_can_be_the_lowest": false, "mass_weighted_distortion_angstrom_root_u": 7.7, "note": "The two charges differ in their bonds, so the distortion and any relaxation energy include that rebonding, which may have a barrier.", "from the edges of 4H-SiC, eV": {"over_valence": 3.35, "under_conduction": -0.21}, "from the edges of amorphous SiO₂, eV": {"over_valence": 5.64, "under_conduction": 1.84}, "at the fixed atoms of charge −1": {"vertical_level_eV": 1.07, "relaxation_energy_eV": 2.28}, "eV in a cell of twice the area": 3.43}}, {"charges": "0/−2", "eV": {"HSE06": 3.05, "HISS": 3.41, "TASK": 2.55, "r²SCAN": 2.51}, "against 4H-SiC": {"in the gap": ["HSE06", "HISS", "TASK", "r²SCAN"]}, "in_HSE06": {"both_charges_can_be_the_lowest": true, "mass_weighted_distortion_angstrom_root_u": 8.6, "note": "The two charges differ in their bonds, so the distortion and any relaxation energy include that rebonding, which may have a barrier.", "from the edges of 4H-SiC, eV": {"over_valence": 3.05, "under_conduction": 0.09}, "from the edges of amorphous SiO₂, eV": {"over_valence": 5.33, "under_conduction": 2.14}, "eV in a cell of twice the area": 3.16}}, {"charges": "−1/−2", "eV": {"HSE06": 2.75, "HISS": 3.18, "TASK": 2.44, "r²SCAN": 2.37}, "against 4H-SiC": {"in the gap": ["HSE06", "HISS", "TASK", "r²SCAN"]}, "in_HSE06": {"both_charges_can_be_the_lowest": false, "mass_weighted_distortion_angstrom_root_u": 1.8, "from the edges of 4H-SiC, eV": {"over_valence": 2.75, "under_conduction": 0.39}, "from the edges of amorphous SiO₂, eV": {"over_valence": 5.03, "under_conduction": 2.44}, "at the fixed atoms of charge −1": {"vertical_level_eV": 3.34, "relaxation_energy_eV": 0.6}, "at the fixed atoms of charge −2": {"vertical_level_eV": 2.13, "relaxation_energy_eV": 0.62}, "eV in a cell of twice the area": 2.9}}], "U = E(q+1) + E(q−1) − 2E(q), in eV, by q": {"0": {"HSE06": 4.06, "HISS": 4.28, "TASK": 3.83, "r²SCAN": 3.56}, "−1": {"HSE06": -0.6, "HISS": -0.47, "TASK": -0.23, "r²SCAN": -0.28}}, "charge_states": [{"charge": "+1", "formation_energy_eV": {"HSE06": 4.21, "HISS": 4.35, "r²SCAN": 4.46}, "in_HSE06": {"net_spin_moment_mu_B": 1, "atoms": [{"atom": "Ge283", "bonds_angstrom": {"O261": 1.723, "O271": 1.766, "O242": 1.774, "C3": 2.054}, "bond_angles_degrees": [97.8, 100.3, 104.3, 112.4, 115.3, 122.1], "iao_charge": 1.47}, {"atom": "C3", "bonds_angstrom": {"O256": 1.325, "Si17": 1.941, "Si18": 2.013, "Ge283": 2.054}, "bond_angles_degrees": [99.4, 107.1, 109.1, 112.5, 112.8, 114.8], "iao_charge": -0.41, "iao_charge_in_the_clean_stack": -0.56}, {"atom": "Si20", "bonds_angstrom": {"O256": 1.691, "C7": 1.855, "C8": 1.855, "C35": 1.93}, "bond_angles_degrees": [95.8, 96.5, 109.8, 112.8, 119.4, 121.7], "iao_charge": 1.22, "iao_charge_in_the_clean_stack": 1.03}], "new_bonds_angstrom": {"C3–Ge283": 2.05, "Si20–O256": 1.69, "O242–Ge283": 1.77, "O261–Ge283": 1.72, "O271–Ge283": 1.77}, "broken_bonds_angstrom": {"C3–Si20": 2.72}, "largest_move_of_a_host_atom_angstrom": {"within 5 Å": 1.39, "beyond": 0.13}, "hirshfeld_spins": {"O256": 0.24, "C3": 0.23, "Si18": 0.08, "C14": 0.07}, "hyperfine_couplings_MHz": [{"atom": "O256", "isotope": "O-17", "isotropic": -28.0, "principal_values": [-120.3, 17.6, 18.7]}, {"atom": "C3", "isotope": "C-13", "isotropic": 13.7, "principal_values": [-17.4, -16.0, 74.4]}, {"atom": "C14", "isotope": "C-13", "isotropic": 13.6, "principal_values": [2.2, 2.9, 35.8]}, {"atom": "Si18", "isotope": "Si-29", "isotropic": 17.7, "principal_values": [-13.3, 32.0, 34.2]}], "localised_orbitals": [{"eV": 0.38, "spin": "down", "filling": 0.0, "share_on_the_near_atoms": 0.73, "largest_shares": {"C3": 0.22, "O256": 0.21, "Si18": 0.08, "C14": 0.08}}], "included_correction_for_periodic_images_eV": 0.06, "near_atoms_angstrom": {"Ge283": [0.0, -0.04, 0.25], "O261": [0.51, 1.0, -1.03], "O242": [-0.81, -1.5, -0.34], "O271": [-1.37, 0.81, 0.98], "C3": [1.22, -0.06, 1.9], "C14": [-1.33, 0.8, 2.39], "O256": [2.45, 0.36, 1.63], "Si201": [-0.86, -2.81, 0.61], "Si208": [1.77, 1.82, -1.64], "O260": [1.92, -1.62, -1.92], "C13": [-0.46, -2.23, 2.34], "Si18": [0.33, 1.38, 2.99], "H185": [0.87, 3.0, 1.25], "O273": [2.76, 2.17, -0.41], "Si25": [-1.7, -0.95, 3.0], "Si17": [1.2, -1.72, 2.91], "O262": [-2.9, 2.43, -0.18], "Si20": [3.7, 0.71, 2.71], "C8": [3.95, 2.47, 2.18], "C7": [4.86, -0.6, 2.07], "C35": [3.45, 0.62, 4.62]}}, "change of HSE06's formation energy in a cell of twice the area, eV": -0.03}, {"charge": "0", "formation_energy_eV": {"HSE06": 3.49, "HISS": 3.72, "r²SCAN": 3.55}, "in_HSE06": {"net_spin_moment_mu_B": 0, "atoms": [{"atom": "Ge283", "bonds_angstrom": {"O261": 1.724, "O271": 1.746, "O242": 1.765, "O256": 1.767}, "bond_angles_degrees": [103.0, 105.0, 105.3, 110.6, 115.7, 116.5], "iao_charge": 1.64}], "new_bonds_angstrom": {"O242–Ge283": 1.76, "O256–Ge283": 1.77, "O261–Ge283": 1.72, "O271–Ge283": 1.75}, "largest_move_of_a_host_atom_angstrom": {"within 5 Å": 0.17, "beyond": 0.06}, "included_correction_for_periodic_images_eV": 0.0, "near_atoms_angstrom": {"Ge283": [0.0, 0.0, 0.0], "O261": [0.37, 1.04, -1.33], "O271": [-1.11, 0.96, 0.95], "O242": [-0.87, -1.48, -0.38], "O256": [1.53, -0.21, 0.86], "C14": [-1.22, 0.84, 2.38], "C3": [1.68, 0.06, 2.29], "Si201": [-0.82, -2.77, 0.62], "Si208": [1.74, 1.84, -1.71], "O260": [1.91, -1.58, -1.95], "C13": [-0.39, -2.18, 2.33], "Si18": [0.48, 1.35, 2.99], "H185": [0.86, 3.01, 1.27], "O273": [2.65, 2.09, -0.4], "Si25": [-1.66, -0.92, 2.95], "Si17": [1.31, -1.66, 2.94], "O262": [-2.94, 2.41, -0.15]}}, "change of HSE06's formation energy in a cell of twice the area, eV": 0.0, "higher_forms_without_the_electronic_search": {"r²SCAN": [{"eV_higher": 0.73, "net_spin_moment_mu_B": 0, "new_bonds_angstrom": {"C14–Ge283": 1.97, "Si28–O271": 1.63, "O242–Ge283": 1.79, "O256–Ge283": 1.8, "O261–Ge283": 1.76}, "broken_bonds_angstrom": {"C14–Si28": 2.73}}, {"eV_higher": 0.93, "net_spin_moment_mu_B": 0, "new_bonds_angstrom": {"C3–Ge283": 2.03, "Si20–O256": 1.64, "O242–Ge283": 1.79, "O261–Ge283": 1.74, "O271–Ge283": 1.77}, "broken_bonds_angstrom": {"C3–Si20": 2.68}}]}}, {"charge": "−1", "formation_energy_eV": {"HSE06": 6.84, "HISS": 7.36, "r²SCAN": 6.2}, "in_HSE06": {"net_spin_moment_mu_B": 1, "atoms": [{"atom": "Ge283", "bonds_angstrom": {"O261": 1.734, "O256": 1.738, "O271": 1.761, "O242": 1.786}, "bond_angles_degrees": [97.9, 101.0, 106.6, 110.3, 121.0, 121.5], "iao_charge": 1.63}, {"atom": "C3", "bonds_angstrom": {"Si17": 1.815, "Si18": 1.815, "Si20": 1.816}, "bond_angles_degrees": [116.7, 121.0, 121.8], "iao_charge": -0.9, "iao_charge_in_the_clean_stack": -0.56}, {"atom": "O256", "bonds_angstrom": {"Si17": 1.708, "Ge283": 1.738}, "bond_angles_degrees": [117.5], "iao_charge": -0.88, "iao_charge_in_the_clean_stack": -0.67}, {"atom": "Si17", "bonds_angstrom": {"O256": 1.708, "C3": 1.815, "C2": 1.867, "C13": 1.884}, "bond_angles_degrees": [91.9, 96.7, 103.4, 114.6, 118.2, 122.5], "iao_charge": 1.26, "iao_charge_in_the_clean_stack": 1.08}, {"atom": "C32", "bonds_angstrom": {"Si58": 1.823, "Si48": 1.826, "Si46": 1.826}, "bond_angles_degrees": [110.2, 111.0, 111.1], "iao_charge": -1.13, "iao_charge_in_the_clean_stack": -1.07}], "new_bonds_angstrom": {"Si17–O256": 1.71, "O242–Ge283": 1.79, "O256–Ge283": 1.74, "O261–Ge283": 1.73, "O271–Ge283": 1.76}, "broken_bonds_angstrom": {"C3–O256": 2.53, "Si17–C32": 2.73}, "largest_move_of_a_host_atom_angstrom": {"within 5 Å": 1.06, "beyond": 0.17}, "hirshfeld_spins": {"C3": 0.53, "C32": 0.09}, "hyperfine_couplings_MHz": [{"atom": "C3", "isotope": "C-13", "isotropic": 59.0, "principal_values": [-3.7, -3.6, 184.4]}, {"atom": "C32", "isotope": "C-13", "isotropic": 67.1, "principal_values": [57.0, 57.4, 86.9]}, {"atom": "Si20", "isotope": "Si-29", "isotropic": 34.7, "principal_values": [34.0, 34.1, 36.0]}, {"atom": "Si18", "isotope": "Si-29", "isotropic": 31.2, "principal_values": [30.3, 30.8, 32.5]}], "localised_orbitals": [{"eV": 1.25, "spin": "up", "filling": 1.0, "share_on_the_near_atoms": 0.34, "largest_shares": {"C32": 0.32, "C3": 0.26}}, {"eV": 3.42, "spin": "down", "filling": 0.0, "share_on_the_near_atoms": 0.62, "largest_shares": {"C3": 0.47, "C32": 0.08}}], "included_correction_for_periodic_images_eV": 0.02, "near_atoms_angstrom": {"Ge283": [-0.14, -0.24, -0.11], "O271": [-0.98, 0.9, 0.94], "O261": [0.34, 0.88, -1.34], "O256": [1.24, -1.14, 0.45], "O242": [-1.29, -1.56, -0.46], "C14": [-1.2, 0.82, 2.37], "Si17": [1.29, -1.55, 2.11], "Si208": [1.7, 1.71, -1.67], "Si201": [-1.06, -2.82, 0.56], "C3": [1.74, 0.14, 2.58], "C13": [-0.48, -2.2, 2.23], "O273": [2.61, 1.93, -0.33], "O260": [1.97, -1.7, -2.05], "Si18": [0.48, 1.35, 3.04], "H185": [0.85, 3.0, 1.3], "Si25": [-1.66, -0.92, 2.95], "O262": [-2.94, 2.37, -0.11], "C2": [2.61, -2.87, 2.19], "Si20": [3.47, 0.63, 2.83], "C32": [1.32, -1.59, 4.84], "Si58": [0.08, -0.4, 5.43], "Si48": [3.0, -1.1, 5.36], "Si46": [0.92, -3.27, 5.44]}}, "change of HSE06's formation energy in a cell of twice the area, eV": 0.08, "higher_forms_without_the_electronic_search": {"r²SCAN": [{"eV_higher": 0.68, "net_spin_moment_mu_B": 1, "new_bonds_angstrom": {"Si201–O256": 1.91, "O242–Ge283": 1.8, "O256–Ge283": 1.73, "O261–Ge283": 1.75, "O271–Ge283": 1.77}, "broken_bonds_angstrom": {"C3–O256": 2.8}}, {"eV_higher": 0.79, "net_spin_moment_mu_B": 1, "new_bonds_angstrom": {"C14–Ge283": 2.01, "Si196–O271": 1.73, "O242–Ge283": 1.81, "O261–Ge283": 1.81, "O271–Ge283": 1.75}, "broken_bonds_angstrom": {"C14–O271": 2.97}}]}}, {"charge": "−2", "formation_energy_eV": {"HSE06": 9.59, "HISS": 10.54, "r²SCAN": 8.57}, "in_HSE06": {"net_spin_moment_mu_B": 0, "atoms": [{"atom": "Ge283", "bonds_angstrom": {"O256": 1.742, "O261": 1.744, "O271": 1.763, "O242": 1.808}, "bond_angles_degrees": [95.4, 98.3, 102.5, 111.7, 119.7, 130.9], "iao_charge": 1.61}, {"atom": "C3", "bonds_angstrom": {"Si18": 1.765, "Si20": 1.767, "Si17": 1.784}, "bond_angles_degrees": [114.2, 120.0, 120.8], "iao_charge": -1.23, "iao_charge_in_the_clean_stack": -0.56}, {"atom": "O256", "bonds_angstrom": {"Si17": 1.71, "Ge283": 1.742}, "bond_angles_degrees": [110.4], "iao_charge": -0.88, "iao_charge_in_the_clean_stack": -0.67}, {"atom": "Si17", "bonds_angstrom": {"O256": 1.71, "C3": 1.784, "C2": 1.881, "C13": 1.912}, "bond_angles_degrees": [93.2, 97.1, 101.4, 112.4, 120.4, 122.5], "iao_charge": 1.25, "iao_charge_in_the_clean_stack": 1.08}, {"atom": "C32", "bonds_angstrom": {"Si46": 1.793, "Si58": 1.805, "Si48": 1.808}, "bond_angles_degrees": [111.8, 112.4, 113.3], "iao_charge": -1.19, "iao_charge_in_the_clean_stack": -1.07}], "new_bonds_angstrom": {"Si17–O256": 1.71, "O242–Ge283": 1.81, "O256–Ge283": 1.74, "O261–Ge283": 1.74, "O271–Ge283": 1.76}, "broken_bonds_angstrom": {"C3–O256": 2.62, "Si17–C32": 2.87}, "largest_move_of_a_host_atom_angstrom": {"within 5 Å": 1.32, "beyond": 0.14}, "localised_orbitals": [{"eV": 2.49, "spin": "both", "filling": 1.0, "share_on_the_near_atoms": 0.56, "largest_shares": {"C3": 0.43, "C32": 0.16}}], "included_correction_for_periodic_images_eV": 0.17, "near_atoms_angstrom": {"Ge283": [-0.11, -0.26, -0.07], "O261": [0.38, 0.87, -1.3], "O271": [-1.05, 0.85, 0.94], "O256": [1.17, -1.36, 0.34], "O242": [-1.32, -1.55, -0.46], "C14": [-1.2, 0.82, 2.37], "Si17": [1.31, -1.51, 2.04], "Si208": [1.72, 1.7, -1.66], "C3": [1.73, 0.19, 2.38], "Si201": [-1.05, -2.8, 0.56], "C13": [-0.47, -2.18, 2.24], "Si18": [0.52, 1.32, 2.99], "O273": [2.66, 1.96, -0.37], "O260": [2.01, -1.72, -2.08], "H185": [0.85, 3.01, 1.31], "Si25": [-1.66, -0.91, 2.96], "O262": [-2.94, 2.39, -0.11], "Si20": [3.4, 0.63, 2.78], "C2": [2.61, -2.86, 2.19], "C32": [1.32, -1.61, 4.91], "Si58": [0.08, -0.4, 5.43], "Si48": [2.99, -1.1, 5.36], "Si46": [0.92, -3.27, 5.46]}}, "change of HSE06's formation energy in a cell of twice the area, eV": 0.23, "higher_forms_without_the_electronic_search": {"HSE06": [{"eV_higher": 0.23, "net_spin_moment_mu_B": 0, "new_bonds_angstrom": {"C14–Ge283": 2.04, "Si196–O271": 1.69, "O242–Ge283": 1.84, "O256–Ge283": 2.09, "O261–Ge283": 1.81, "O271–Ge283": 1.78}, "broken_bonds_angstrom": {"C14–O271": 2.7}}], "r²SCAN": [{"eV_higher": 0.17, "net_spin_moment_mu_B": 0, "new_bonds_angstrom": {"C14–Ge283": 2.04, "Si196–O271": 1.69, "O242–Ge283": 1.85, "O256–Ge283": 2.1, "O261–Ge283": 1.81, "O271–Ge283": 1.78}, "broken_bonds_angstrom": {"C14–O271": 2.71}}, {"eV_higher": 0.4, "net_spin_moment_mu_B": 0, "new_bonds_angstrom": {"Si201–O256": 1.81, "O242–Ge283": 1.83, "O256–Ge283": 1.73, "O261–Ge283": 1.76, "O271–Ge283": 1.77}, "broken_bonds_angstrom": {"C3–O256": 2.96}}, {"eV_higher": 0.65, "net_spin_moment_mu_B": 0, "new_bonds_angstrom": {"C3–Ge283": 2.03, "Si201–O256": 1.69, "O256–Ge283": 1.71, "O261–Ge283": 1.76, "O271–Ge283": 1.79}, "broken_bonds_angstrom": {"C3–O256": 3.03, "Si201–O258": 2.35}}, {"eV_higher": 1.41, "net_spin_moment_mu_B": 0, "new_bonds_angstrom": {"O256–Ge283": 1.99, "O261–Ge283": 1.89, "O271–Ge283": 1.9}}]}}], "to_add_to_HSE06's_formation_energies_eV": {"with Si from amorphous SiO₂ that is in equilibrium with the element O": -8.58}, "charges_tried_and_not_held": {"HSE06": {"+2": "a hole lay in the stack's own filled states, wholly or in part"}, "r²SCAN": {"+4": "a hole lay in the stack's own filled states, wholly or in part", "+3": "the charge or a change of bonds went elsewhere in the stack", "+2": "a hole lay in the stack's own filled states, wholly or in part"}}, "agreement_of_the_functionals": {"formation_energies_of_one_sign": "4 of 4"}, "run_times": ["r²SCAN relaxation in our DFT code (282 atoms): 48 s on 16 vCPUs (AMD EPYC).", "search of the defect's forms with the learned potential PET-MAD, 2 runs (282 atoms): 284 to 349 s each on 16 vCPUs (AMD EPYC).", "r²SCAN single point with a search for lower states in our DFT code (282 atoms): 100 s on 16 vCPUs (AMD EPYC).", "r²SCAN rough single points on the proposed forms in our DFT code, 4 runs (282 atoms): 30 to 116 s each on 16 vCPUs (AMD EPYC 9755, Intel Xeon 6975P-C).", "r²SCAN relaxation in our DFT code, 31 runs (282 atoms): 10 to 42 s each on one H100.", "relaxations with a learned potential, and not DFT, 7 runs (282 atoms): 9 to 21 s each on one shared H100.", "r²SCAN single point with a search for lower states in our DFT code, 4 runs (282 atoms): 11 to 19 s each on one H100.", "HSE06 relaxation in our DFT code (282 atoms): 221 s on 16 vCPUs (AMD EPYC).", "HSE06 single point with a search for lower states in our DFT code (282 atoms): 29 s on one H200.", "HSE06 relaxation in our DFT code, 10 runs (282 to 564 atoms): 15 to 63 s each on one H100.", "HSE06 single point with a search for lower states in our DFT code, 8 runs (282 atoms): 31 to 48 s each on one H100.", "HISS single point with a search for lower states in our DFT code, 4 runs (282 atoms): 45 to 49 s each on one H100.", "HISS single point with a search for lower states in our DFT code (282 atoms): 53 s on one H200.", "TASK single point with a search for lower states in our DFT code, 4 runs (282 atoms): 14 to 18 s each on one H100.", "TASK single point with a search for lower states in our DFT code (282 atoms): 84 s on 16 vCPUs (AMD EPYC).", "HSE06 relaxation in our DFT code (564 atoms): 32 s on one H200."]}